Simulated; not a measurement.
{"formula": "Ni2SiO4", "space_group": "Fd-3m", "property": "band gap and magnetic moments under pressure", "method": {"name": "r²SCAN+U (U = 2.4 eV on Ni), from cells of slightly less and more volume with the shape and atoms relaxed, at 0 K", "program": "dft", "known_error": "In our tests of r²SCAN on nine mostly stiff crystals without moments, the gap's dE/d ln V was on average 1.0 eV from the measured one and its dE/dP 7 meV per GPa, though a soft crystal's error per GPa can be many times that, and those tests say nothing of a magnet's slopes."}, "notes": ["The remaining notes are on the crystal's structure and ground state.", "The measured crystal that matches it was made under high pressure, and may be only metastable at normal pressure.", "In our tests on oxides of divalent Mn or Ni, the gap in r²SCAN with a U was mostly too narrow, by up to 1.8 eV.", "r²SCAN+U can choose the wrong magnetic order, or give one to a crystal that really has none."], "structure": {"origin_choice": 2, "cell": {"a": 8.057}, "sites": [["Ni", "16c", 0, 0, 0], ["Si", "8b", 0.375, 0.375, 0.375], ["O", "32e", 0.2563, 0.2563, 0.2563]], "relaxed_in": "r²SCAN+U (U = 2.4 eV on Ni)", "starting_structure": "a measured one from the Crystallography Open Database"}, "values": {"gap_slope_with_pressure_meV_per_GPa": 7.0, "gap_slope_with_log_volume_eV": -1.57, "least_direct_gap_slope_with_log_volume_eV": -1.47, "log_moment_slope_with_log_volume": 0.04, "hydrostatic_bulk_modulus_GPa": 225}, "measured": ["The measured bulk modulus is 227 GPa, by x-ray diffraction under pressure, on single crystals (Finger et al., American Mineralogist, 1979).", "Crystals usually soften as they warm, so a modulus that is measured at room temperature tends to lie below the true one at 0 K.", "Measured: bulk modulus 214 GPa (spinel, powder, static compression XRD).", "Measured: bulk modulus 233 GPa (ringwoodite (spinel), anhydrous, from compression, K' fixed at 4.8).", "Measured: bulk modulus 227 GPa (spinel, single crystal, static compression XRD)."], "ground_state": {"method": "r²SCAN+U", "program": "dft", "energy_above_hull_meV_per_atom": 0, "band_gap_eV": 3.68, "magnetic_order": "antiferromagnetic"}, "notes_on_the_results": {"notes": ["With 2% less and more volume (steps of 0.02 in ln V), and the shape and atoms relaxed, in the same magnetic order, the pressure changes by +4.69 and −4.29 GPa, which is a bulk modulus of 225 GPa.", "The r²SCAN+U gap changes by +29 meV when squeezed and by −33 meV when stretched, so dE/d ln V is −1.57 eV and dE/dP is 7.0 meV per GPa.", "The least direct gap changes by +27 meV when squeezed and by −32 meV when stretched, so its dE/d ln V is −1.47 eV and its dE/dP is 6.6 meV per GPa.", "The integral of the spin density's size, which is 0.57 μB per atom, changes by −0.08% when squeezed and by +0.07% when stretched, so d ln m/d ln V is 0.04."]}, "run_times": {"this_property": ["r²SCAN+U relaxation in a fixed cell, 5 runs (28 atoms, 150 k-points, spin-polarised): from 51 s (2 steps) to 4.9 min (6 steps) on 16 vCPUs, summing to 14 min.", "r²SCAN+U single point with band energies, 3 runs (28 atoms, 150 k-points, spin-polarised): from 29 s (bands at 16 k-points) to 1.9 min (bands at 27 k-points) on 16 vCPUs (AMD EPYC), summing to 3.1 min.", "Together these used 4.6 vCPU-hours."]}}